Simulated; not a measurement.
{"formula": "SnGeSe2", "space_group": "Pmc2_1", "property": "piezoelectric response", "method": {"name": "r²SCAN+rVV10, from the Berry phases and stresses of strained cells, the Born charges and the vibrations at Γ, at 0 K, with the response to a field in r²SCAN", "program": "dft", "known_error": "In our tests of r²SCAN on three crystals like wurtzite, d₃₃ was 2 to 20% from the measured one, and a soft crystal's coefficients, or those whose electrons' and atoms' parts largely cancel, can be much further off."}, "notes": ["The coefficients are the independent ones of one domain, in Voigt's notation, with x along a and y in the plane of a and b. e is for a held strain, and d for a free crystal. Both change sign in the inverted crystal.", "The values leave out spin–orbit coupling."], "caution": "The crystal's structure or ground state is in some doubt; see the notes after the results.", "structure": {"cell": {"a": 3.951, "b": 4.58, "c": 11.187}, "sites": [["Sn", "2a", 0, 0.1354, 0], ["Ge", "2b", 0.5, 0.3762, 0.2366], ["Se", "2a", 0, 0.261, 0.7542], ["Se", "2b", 0.5, 0.2692, 0.4585]], "relaxed_in": "r²SCAN+rVV10", "starting_structure": "a calculated one from the Materials Project"}, "values": {"largest_longitudinal_e_C_per_m2": 0.85, "largest_longitudinal_d_pC_per_N": 14.3, "largest_shear_d_pC_per_N": 9.7, "size_of_hydrostatic_d_pC_per_N": 19.1, "largest_longitudinal_g_mV_m_per_N": 52.4, "largest_thickness_coupling_k2_percent": 4.8, "largest_shear_thickness_coupling_k2_percent": 1.1, "largest_clamped_film_e31f_C_per_m2": 0.24, "largest_harvesting_figure_GPa": 0.22, "e_C_per_m2": {"e15": -0.07, "e24": -0.13, "e31": -0.38, "e32": -0.38, "e33": -0.85}, "d_pC_per_N": {"d15": -3.6, "d24": -6.1, "d31": -1.0, "d32": -3.8, "d33": -14.3}, "elastic_constants_GPa": {"C11": 81.5, "C12": 32.2, "C13": 12.3, "C22": 36.5, "C23": 14.5, "C33": 54.6, "C44": 21.7, "C55": 18.3, "C66": 36.1}}, "ground_state": {"method": "r²SCAN+rVV10", "program": "dft", "energy_above_hull_meV_per_atom": 21, "magnetic_order": "none"}, "notes_on_the_results": {"notes": ["The longitudinal e is largest in size along c, at −0.85 C/m². Of that, −0.18 comes from the electrons with the atoms held, and −0.67 from the atoms' shifts, to which the vibration at 136 cm⁻¹ (68% Se and 30% Sn, by kinetic energy) gives −1.07.", "A plate's most nearly longitudinal thickness vibration has a coupling k² of up to 4.8%, with the plate's normal along c. Along it, the static permittivity with the cell held is 29.3, and the stiffness against stretching is 55 GPa. A shear thickness vibration's k² is up to 1.1%, with the normal along (x, y, z) = (0.62, 0.33, 0.72). Its motion is along (x, y, z) = (−0.50, −0.22, 0.84), with an e of 0.27 C/m² in size and a stiffness at zero field of 27.2 GPa. The static permittivity along that normal is 28.7.", "In a film that its substrate holds in the plane, the transverse coefficient e₃₁,f, which is the charge on its faces for a stretch in the plane, is up to 0.24 C/m² in size, with the film's normal along (x, y, z) = (0.71, 0.00, 0.71). With that normal, e₃₁,f is −0.24 C/m² for a stretch along (x, y, z) = (0.71, 0.00, −0.71), against −0.12 for one across that. Of the −0.24, −0.16 comes from the electrons with the atoms held, and −0.08 from the atoms' shifts, to which the vibration at 136 cm⁻¹ (68% Se and 30% Sn, by kinetic energy) gives −0.38. The harvesting figure e₃₁,f²/ε is up to 0.22 GPa, with the normal along (x, y, z) = (0.72, 0.00, 0.70), where the film's relative permittivity is 30.1.", "In size, the largest longitudinal d is 14.3 pC/N, along c. The largest voltage coefficient g of a plate with electrodes on its faces, which is d over the free crystal's permittivity, both along its normal, is 52.4 mV m/N, along c. The largest shear coefficient of any cut is 9.7 pC/N in size, with the field along (x, y, z) = (0.63, 0.00, 0.78), and the shear in a plane that contains the field. The hydrostatic coefficient, which is the polarisation that an equal pressure on all sides gives, is 19.1 pC/N in size. The least principal strain coefficient for a field along the polar axis is too unsure to count as a result, since a small error in the forces would change it by more than a quarter. The smaller entries of d are as uncertain, though the largest is firm.", "Those oversensitive figures came out as follows: the least principal strain coefficient 1.0 pC/N.", "The remaining notes are on the crystal's structure and ground state.", "At its size, the gap in r²SCAN+rVV10 is typically 20 to 40% too narrow, by our tests, and can be under half the real one."]}, "run_times": {"this_property": ["r²SCAN+rVV10 finite-difference Γ-point phonons with their ground state (8 atoms, 120 k-points): 8.1 min on 4 vCPUs (Intel Xeon Platinum 8375C).", "r²SCAN DFPT permittivity and Born charges with their ground state (8 atoms, 120 k-points, 360-point k-mesh for the density and further k-points of its own for the field's response): 7.8 min on 4 vCPUs (Intel Xeon 6975P-C).", "r²SCAN+rVV10 single point with Berry-phase polarisation, 7 runs (8 atoms, 189 k-points): 18 to 46 s each on 4 vCPUs, summing to 3.2 min.", "Together these used 76 vCPU-minutes."]}}